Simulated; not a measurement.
{"formula": "ZnBeTe2", "space_group": "Pmn2_1", "property": "self-trapping of a carrier as a small polaron", "of": {"carrier": "electron"}, "method": {"name": "r²SCAN+rVV10 supercell at one k-point, searched from several distortions in PBEsol, with the carrier's self-interaction avoided by taking its energy from an orbital of the distorted, neutral cell and its forces from a run with a twentieth of it", "program": "VASP 6.6.1, with our DFT code for the permittivities", "known_error": "In 34 cases in oxides and halides, of which only three were free holes, it agreed with measurement on whether a carrier traps itself."}, "notes": ["A starting distortion around a single atom was calculated for Zn and Be, and for no other element.", "The values leave out spin–orbit coupling.", "The remaining notes are on the crystal's structure and ground state.", "The gap in r²SCAN+rVV10 is typically 20 to 30% too narrow, by our tests.", "With spin–orbit coupling a gap in r²SCAN+rVV10 is usually too narrow, so it needn't be nearer the real one than the gap without."], "values": {"trapping_energy_eV": 0.0}, "structure": {"cell": {"a": 4.134, "b": 8.298, "c": 5.859}, "sites": [["Zn", "2a", 0, 0.1342, 0], ["Be", "2a", 0, 0.6169, 0.0014], ["Te", "2a", 0, 0.3887, 0.2672], ["Te", "2a", 0, 0.8625, 0.229]], "relaxed_in": "r²SCAN+rVV10", "starting_structure": "a calculated one from the Alexandria database"}, "ground_state": {"method": "r²SCAN+rVV10", "program": "our DFT code", "energy_above_hull_meV_per_atom": 13, "magnetic_order": "none"}, "notes_on_the_results": {"notes": ["The supercell has 48 atoms, and its images lie 10.2 Å apart. In that cell, at one mean-value k-point, away from Γ, VASP relaxed three starting distortions with PBEsol, in which none bound the electron, and then the likeliest of them with r²SCAN+rVV10. In r²SCAN+rVV10, at that k-point, the undistorted cell's lowest empty orbital is 40% on Zn, 39% on Te and 21% on Be, counting only what lies within spheres about the atoms, which would miss much of it if it is s-like.", "No self-trapped electron was found. From the likeliest starting structure it spread too far to count as localised in both functionals, even when the forces that it exerts on the atoms were artificially increased. So the trapping energy is given as 0. A large polaron, wider than the cell, isn't ruled out."]}, "run_times": {"this_property": ["Our DFT code, r²SCAN single point, 2 runs (8 atoms): 7 s (48 k-points) and 15 s (210 k-points) on 4 vCPUs (AMD EPYC).", "Our DFT code, r²SCAN single point with band energies, 2 runs (8 atoms, 48 k-points): 13 s (bands at 18 k-points) and 26 s (bands at 87 k-points) on 4 vCPUs (AMD EPYC).", "Our DFT code, r²SCAN DFPT Γ-point phonons, permittivity and Born charges with their ground state (8 atoms, 80 k-points, 350-point k-mesh for the density and further k-points of its own for the field's response): 74 s on 16 vCPUs (Intel Xeon).", "pydefect, finite-size charge corrections: 3 s on 4 vCPUs (AMD EPYC)."]}}